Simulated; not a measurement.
{"formula": "KNH2", "space_group": "P2_1/m", "property": "Bader charges", "method": {"name": "r²SCAN+rVV10, with Bader's analysis of the density", "program": "our DFT code", "known_error": "In our tests on over 100 crystals, our DFT code's and VASP's mean charges of an element differed by 0.01 e in the median, and by about 0.3 e at most, in perchlorates, where our DFT code's match a calculation with all the electrons."}, "notes": ["A Bader charge is not an oxidation state: in a salt it's usually smaller, and in an alloy it also counts how the atoms share the space.", "Our own script averages the atoms' charges, and gives any maximum of the density on a bond between two like atoms of a non-metal or metalloid to those atoms.", "The remaining notes are on the crystal's structure and ground state.", "The gap in r²SCAN+rVV10 is typically 20 to 30% too narrow, by our tests."], "caution": "The crystal's structure or ground state is in some doubt; see the notes after the results.", "values": {"mean_charges_e": {"K": 0.82, "N": -1.34, "H": 0.26}, "mean_basin_volumes_Å3": {"K": 20.7, "N": 21.1, "H": 4.5}}, "structure": {"cell": {"a": 4.508, "b": 3.71, "c": 6.1, "beta": 95.49}, "sites": [["K", "2e", 0.2229, 0.25, 0.3088], ["N", "2e", 0.275, 0.25, 0.7665], ["H", "4f", 0.3028, 0.0377, 0.874]], "relaxed_in": "r²SCAN+rVV10", "starting_structure": "a measured one from the Crystallography Open Database"}, "ground_state": {"method": "r²SCAN+rVV10", "program": "our DFT code", "energy_above_hull_meV_per_atom": 0, "magnetic_order": "none"}, "notes_on_the_results": {"notes": ["The remaining notes are on the crystal's structure and ground state.", "Its volume ends 8% smaller than in the measured structure from which it began. The calculation leaves out thermal and zero-point expansion.", "Learned potentials relaxed some other structures of this formula and put them higher, and DFT didn't calculate them, so one may still be lower."]}, "run_times": {"this_property": ["Our DFT code, r²SCAN+rVV10 single point with Bader charges (8 atoms, 350 k-points): 9 s on 4 vCPUs (AMD EPYC)."]}}